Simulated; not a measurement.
{"formula": "FeNi4Pt4", "space_group": "I4/mmm", "property": "Bader charges", "method": {"name": "r²SCAN, with Bader's analysis of the density", "program": "our DFT code", "known_error": "In our tests on over 100 crystals, our DFT code's and VASP's mean charges of an element differed by 0.01 e in the median, and by about 0.3 e at most, in perchlorates, where our DFT code's match a calculation with all the electrons."}, "notes": ["A Bader charge is not an oxidation state: in a salt it's usually smaller, and in an alloy it also counts how the atoms share the space.", "Our own script averages the atoms' charges, and gives any maximum of the density on a bond between two like atoms of a non-metal or metalloid to those atoms.", "Electrons between the atoms, as in an electride, count as an atom's unless the density has a maximum there.", "The values leave out spin–orbit coupling.", "The remaining notes are on the crystal's structure and ground state.", "r²SCAN can give a metal moments that are too large, or that the real one lacks, and can choose the wrong order."], "values": {"mean_charges_e": {"Fe": 0.81, "Ni": 0.28, "Pt": -0.48}, "mean_basin_volumes_Å3": {"Fe": 9.5, "Ni": 10.3, "Pt": 16.5}}, "structure": {"cell": {"a": 7.868, "c": 3.775}, "sites": [["Fe", "2a", 0, 0, 0], ["Ni", "8h", 0.3389, 0.3389, 0], ["Pt", "8i", 0.3198, 0, 0]], "relaxed_in": "r²SCAN", "starting_structure": "a calculated one from the Alexandria database"}, "ground_state": {"method": "r²SCAN", "program": "our DFT code", "energy_above_hull_meV_per_atom": 0, "magnetic_order": "ferromagnetic"}, "run_times": {"this_property": ["Our DFT code, r²SCAN single point with Bader charges (9 atoms, 1,029 k-points, spin-polarised): 44 s on 16 vCPUs (AMD EPYC)."]}}